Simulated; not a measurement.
{"formula": "KTiCl3", "space_group": "P1", "property": "surface energy and band edges", "of": {"face": "(0 1 -1)", "terminations": ["K2Cl3, with K at 0.14 Å beneath it as cut", "K3Cl3, with Cl at 0.65 Å beneath it as cut"]}, "method": {"name": "r²SCAN+U+rVV10 (U = 1.4 eV on Ti) on a slab", "program": "dft", "known_error": "Magnets with a gap are untested, and on ten faces of other crystals ionisation energies were on average 0.8 eV too low in r²SCAN and 0.4 eV off in HSE06, and up to 1.7 and 1.1 too low. No slab in those tests had a U."}, "notes": ["The slab was started in the crystal's magnetic order, and no other was tried at the face.", "The moments are sizes, for each element's outermost atoms, however deep those lie. Each is within a sphere whose radius is about 0.4 of its atom's shortest bond, so a change in that bond at the face changes the value by that alone.", "The cut breaks 12.3 K–Cl (3.16 to 3.79 Å) bonds per nm², for the two new faces together.", "The slab's two sides differ, so its energy and stress are their means, and any pair of numbers is in the order of the terminations.", "In the slab's middle, the orbitals that have a U started from the crystal's own filling. Near its faces they went on from a thinner slab's, which had started from that too. The free atoms were slightly shaken. The outer ions' other fillings weren't searched, and one may lie lower.", "The slab is bare and stoichiometric. A learned potential (PET-OMat) chose its cut and starting positions, from which r²SCAN+U+rVV10 relaxed it, with its middle held. A reconstruction may have been missed.", "The remaining notes are on the crystal's structure and ground state.", "In our tests on five chlorides and bromides, the gap in r²SCAN with a U was up to 1.5 eV too narrow.", "r²SCAN+U+rVV10 can choose the wrong magnetic order, or give one to a crystal that really has none.", "With a U, an order of the d orbitals can distort a crystal far more than it really does."], "caution": "Some of these results are doubtful; see the notes after them.", "values": {"mean_surface_energy_J_per_m2": 0.18, "ionisation_energy_eV": [3.68, 3.75], "electron_affinity_eV": [1.84, 1.91], "mean_tensile_surface_stress_averaged_over_directions_N_per_m": 0.0, "outer_atoms_move_out_from_slab_middle_A": [{"K": {"least": -0.48, "greatest": -0.35}, "Cl": 0.02}, {"Cl": 0.0, "K": {"least": -0.49, "greatest": -0.33}}], "moment_within_spheres_of_topmost_atoms_μB": [{"Ti": 1.52}, {"Ti": 1.51}], "their_moment_within_spheres_in_the_crystal_μB": [{"Ti": 1.52}, {"Ti": 1.52}]}, "structure": {"cell": {"a": 6.321, "b": 11.806, "c": 11.939, "alpha": 60.59, "beta": 89.99, "gamma": 89.98}, "sites": [["K", "1a", 0, 0, 0], ["K", "1a", 0.0004, 0.3388, 0.3195], ["K", "1a", 0.0103, 0.6608, 0.6597], ["K", "1a", 0.4973, 0.3238, 0.6746], ["K", "1a", 0.4965, 0.6643, 0.9899], ["K", "1a", 0.5065, 0.0061, 0.3323], ["Ti", "1a", 0.1582, 0.3316, 0.9967], ["Ti", "1a", 0.3642, 0.9998, 0.6623], ["Ti", "1a", 0.3716, 0.6654, 0.3292], ["Ti", "1a", 0.6447, 0.3322, 0.9959], ["Ti", "1a", 0.8502, 0.9989, 0.6634], ["Ti", "1a", 0.8572, 0.6645, 0.3303], ["Cl", "1a", 0.1079, 0.0328, 0.484], ["Cl", "1a", 0.1077, 0.1441, 0.7], ["Cl", "1a", 0.1091, 0.8176, 0.8087], ["Cl", "1a", 0.1146, 0.6912, 0.1525], ["Cl", "1a", 0.1153, 0.8169, 0.3577], ["Cl", "1a", 0.1165, 0.4848, 0.4802], ["Cl", "1a", 0.3999, 0.506, 0.833], ["Cl", "1a", 0.4005, 0.1677, 0.9835], ["Cl", "1a", 0.4008, 0.3239, 0.1692], ["Cl", "1a", 0.6071, 0.9754, 0.8428], ["Cl", "1a", 0.608, 0.8439, 0.6343], ["Cl", "1a", 0.609, 0.1814, 0.5091], ["Cl", "1a", 0.6152, 0.5207, 0.2862], ["Cl", "1a", 0.6146, 0.6279, 0.5135], ["Cl", "1a", 0.6158, 0.8503, 0.1843], ["Cl", "1a", 0.8998, 0.1598, 0.1578], ["Cl", "1a", 0.9002, 0.4937, 0.0071], ["Cl", "1a", 0.9007, 0.3407, 0.8264]], "relaxed_in": "r²SCAN+U+rVV10 (U = 1.4 eV on Ti)", "starting_structure": "a calculated one from the Materials Project", "slab": {"atoms": 180, "thickness_A": 18.0, "surface_cell": {"a": 12.64, "b": 20.5, "gamma": 90.0}}}, "ground_state": {"method": "r²SCAN+U+rVV10", "program": "dft", "energy_above_hull_meV_per_atom": 10, "magnetic_order": "antiferromagnetic", "kind_of_order_is_decided_in_this_method": false}, "notes_on_the_results": {"notes": ["A calculation of the band edges in HSE06 failed.", "Another cut of this face, which the learned potential puts about as low or lower, wasn't calculated to the end or failed a check.", "The remaining notes are on the crystal's structure and ground state.", "The crystal's relaxation began in space group P6_3 with 30 atoms in the primitive cell, and didn't keep that symmetry.", "Started from a learned potential's guess instead, DFT relaxes the crystal into another form, with space group P1 and 25.73 Å³ per atom, which is 6 meV per atom lower.", "The crystal lies 10 meV per atom above another structure of this formula, one from our own calculations in space group Pnma."]}, "run_times": {"this_property": ["The learned potential PET-OMat, first guess at the structure, which DFT may not use (60 atoms): 15 s on 4 vCPUs (AMD EPYC).", "The learned potential PET-OMat, screening and relaxations of candidate slabs, 6 runs: from 11 s (at most 96 atoms) to 8.7 min (at most 200 atoms, 12 faces) on 16 vCPUs (Intel Xeon), summing to 15 min.", "r²SCAN+U+rVV10 single point, 15 runs (spin-polarised): from 63 s (60 atoms, 10 k-points) to 19 min (180 atoms, 4 k-points, cell with vacuum) on 16 vCPUs (AMD EPYC), summing to 83 min.", "r²SCAN+U+rVV10 single point, 3 runs (spin-polarised): from 6.6 min (60 atoms, 165 k-points) to 3.6 h (180 atoms, 15 k-points, cell with vacuum) on 32 vCPUs, summing to 4.0 h.", "r²SCAN+U+rVV10 relaxation in a fixed cell, 4 runs (spin-polarised): from 2.4 min (60 atoms, 10 k-points, 5 steps) to 10 min (120 atoms, 2 k-points, cell with vacuum, 5 steps) on 16 vCPUs, summing to 20 min.", "r²SCAN+U+rVV10 relaxation in a fixed cell, 5 runs (spin-polarised, cell with vacuum): from 6.5 min (180 atoms, 2 k-points, 5 steps) to 21 min (120 atoms, 4 k-points, 10 steps) on 32 vCPUs, summing to 74 min.", "r²SCAN+U+rVV10 single point with band energies, 2 runs (spin-polarised): 54 s (60 atoms, 8 k-points, bands at 1 k-point) and 13 min (180 atoms, 2 k-points, bands at 10 k-points, cell with vacuum) on 16 vCPUs (AMD EPYC).", "HSE06 single point with band energies (60 atoms, 4 k-points, bands at 2 k-points, spin-polarised): 4.1 min on 32 vCPUs (AMD EPYC).", "HSE06 single point, with its SCF unconverged, 2 runs (120 atoms, 1 k-point, spin-polarised, cell with vacuum): 8.9 to 18 min each on 32 vCPUs.", "Together these used 220 vCPU-hours.", "These runs were for 6 cuts of its faces together."]}}